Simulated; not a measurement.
{"molecule": "Cr(CO)4(NMe3)", "what": "The cross section and rate for the ionisation of tetracarbonyl(trimethylamine)chromium by electrons, with its polarisability, in the gas", "formula": "C7H9CrNO4", "ligands": {"CO": "carbonyl", "NMe3": "trimethylamine"}, "about": "Each species is calculated as one molecule in vacuum, in its lowest form found. Molecules are chosen to fill series, and some have never been made.", "series": ["The ions of M(CO)4(NMe3), in the gas", "The ions of Cr(CO)4L (L neutral), in the gas"], "method": {"structure": "The lowest form found of the neutral, a singlet, from starts that the learned potential OrbMol-v2 proposed. It was relaxed in ωB97X-D3(BJ), in PySCF.", "cross_section": "The binary-encounter-Bethe (BEB) model of Kim and Rudd (Phys. Rev. A 50, 3954), a formula with no fitted constant, on the binding and kinetic energies of Hartree–Fock orbitals from PySCF 2.15.1. Those are in def2-TZVP. The level with the largest share (99%) of the orbital that ωB97X-D3(BJ)'s ion lacks is moved to ωB97M-V's vertical ionisation energy, as is any that lies above that, and the others keep Hartree–Fock's energies, which are often too deep. The rates depend strongly on those levels, so they're rougher than the peak. It's the total over all the ions that a collision gives, but leaves out excitation followed by autoionisation. Orbitals of like energies are listed together. Atoms beyond Ne have that basis uncontracted, and SBKJC core potentials, after Huo and Kim (Chem. Phys. Lett. 319, 576). Ionisation from those cores is left out.", "on_G₀W₀'s_levels": "The same sum, on ωB97X-D3(BJ)'s orbitals in that basis, with their binding energies from PySCF's G₀W₀ (density-fitted, by analytic continuation), and with no level moved. Each estimates a band of the photoelectron spectrum, without spin–orbit coupling, though beyond about 20 eV a real band often breaks up into satellites. Levels that DFT puts deeper than 40 eV only keep DFT's energies, and are marked so. A level's make-up is Löwdin's, in the free atoms' orbitals.", "dipole_and_polarisability": "ωB97M-V without its VV10 term, in PySCF, with all electrons in x2c-TZVPPall and diffuse functions. The polarisability is the electronic part alone, from the dipole in small static fields."}, "checks_against_measurements": ["On 1 measured peak cross section of a transition metal's compound, BEB on Hartree–Fock's levels is off by 0.30 Å² (2.0%), but that is too few to judge. BEB on G₀W₀'s levels is off by 9.7%.", "The rates, and the cross sections away from the peak, aren't checked.", "On 23 measured first photoelectron bands of transition metals' compounds (mostly closed shells), G₀W₀ is off by a mean of 0.25 eV (2.6%) and at most 0.7 eV, which passes the limit of 5% that was set beforehand. Their deeper levels aren't checked.", "On 16 measured polarisabilities (of hydrides, halides, three metallocenes and OsO4), ωB97M-V is off by a mean of 0.31 Å³ (3.6%), which passes the limit of 6% that was set beforehand, as do its trends. It had no case like this one, so this counts as unchecked."], "doubts": ["Some of these results are doubtful; see the notes after them."], "vertical_ionisation_energy_eV": {"ωB97M-V": 6.99, "PBE0-D3(BJ)": 7.2, "r²SCAN-D4": 7.41, "B2GP-PLYP-D3(BJ)": 8.2}, "Hartree–Fock_orbitals_[binding_eV,kinetic_eV,electrons]": [[8.2, 90.8, 2], [8.4, 95.7, 2, "moved to the ionisation energy"], [8.8, 98.4, 2], [12.2, 43.9, 2], [14.8, 36.5, 4], [15.3, 34.7, 2], [15.3, 53.4, 6], [16.1, 32.0, 4], [16.1, 53.9, 4], [16.6, 50.5, 4], [17.0, 49.9, 6], [17.3, 49.5, 2], [18.1, 48.8, 2], [18.4, 31.1, 4], [19.3, 33.8, 2], [20.8, 69.5, 4], [21.4, 69.3, 2], [22.1, 57.0, 2], [23.3, 38.5, 2], [27.1, 36.7, 4], [34.9, 46.4, 2], [40.0, 77.0, 8], [60.3, 83.1, 6], [95.3, 45.7, 2], [308.0, 436.1, 14], [425.1, 601.9, 2], [561.1, 794.4, 8]], "BEB_cross_section_Å²": {"8 eV": 0.133, "10 eV": 0.676, "12 eV": 1.28, "15 eV": 2.24, "20 eV": 5.92, "30 eV": 13.5, "50 eV": 20.8, "70 eV": 23.3, "100 eV": 23.8, "200 eV": 20.3, "500 eV": 12.6, "1000 eV": 7.82}, "its_peak": {"eV": 91, "Å²": 23.8}, "BEB_rate_coefficient_for_Maxwellian_electrons_m³_per_s": {"kT = 2 eV": {"value": 7.6e-16, "with_the_methods'_highest_and_lowest_ionisation_energies": [5.3e-16, 7.6e-16]}, "kT = 3 eV": {"value": 4.4e-15, "with_the_methods'_highest_and_lowest_ionisation_energies": [3.6e-15, 4.4e-15]}, "kT = 5 eV": {"value": 2.5e-14, "with_the_methods'_highest_and_lowest_ionisation_energies": [2.3e-14, 2.5e-14]}, "kT = 10 eV": {"value": 1.4e-13, "with_the_methods'_highest_and_lowest_ionisation_energies": [1.3e-13, 1.4e-13]}}, "on_G₀W₀'s_levels": {"G₀W₀_levels_[binding_eV,kinetic_eV,electrons,make-up]": [[7.1, 96.4, 4, "66% Cr 3d, 20% O 2p"], [7.3, 97.0, 2, "68% Cr 3d, 21% O 2p"], [11.0, 45.8, 2, "55% N 2p, 22% H 1s"], [13.2, 50.6, 2, "30% C 2p, 28% C 2s"], [13.3, 61.2, 2, "31% O 2p, 26% C 2s"], [13.7, 48.9, 4, "36% C 2p"], [13.9, 41.8, 2, "43% C 2p, 23% H 1s"], [14.4, 31.4, 2, "56% C 2p, 38% H 1s"], [14.4, 55.1, 4, "68% O 2p, 28% C 2p"], [14.7, 52.5, 2, "63% O 2p, 32% C 2p"], [14.9, 37.5, 4, "49% C 2p, 24% H 1s"], [14.9, 45.6, 2, "42% C 2p, 40% O 2p"], [15.3, 49.2, 8, "52% O 2p, 36% C 2p"], [15.6, 55.6, 2, "49% O 2p, 26% C 2p"], [17.1, 32.4, 4, "48% C 2p, 22% H 1s"], [17.5, 34.0, 2, "43% C 2p, 20% N 2p"], [17.7, 69.2, 4, "52% O 2p"], [18.2, 68.9, 2, "53% O 2p, 20% O 2s"], [18.7, 53.0, 2, "30% C 2s, 24% O 2p"], [21.0, 39.5, 2, "36% H 1s, 24% C 2s"], [24.1, 37.8, 4, "46% C 2s, 30% H 1s"], [29.9, 47.3, 2, "43% N 2s, 25% C 2s"], [33.6, 78.1, 8, "58% O 2s"], [52.2, 82.8, 6, "98% Cr 3p", "DFT's"], [82.2, 45.5, 2, "94% Cr 3s", "DFT's"], [281.7, 435.4, 14, "99% C 1s", "DFT's"], [394.1, 601.5, 2, "100% N 1s", "DFT's"], [524.3, 793.7, 8, "100% O 1s", "DFT's"]], "BEB_cross_section_Å²": {"8 eV": 0.312, "10 eV": 1.09, "12 eV": 1.86, "15 eV": 3.41, "20 eV": 8.79, "30 eV": 17.5, "50 eV": 25.5, "70 eV": 27.9, "100 eV": 28.1, "200 eV": 23.6, "500 eV": 14.5, "1000 eV": 8.95}, "its_peak": {"eV": 86, "Å²": 28.3}, "BEB_rate_coefficient_for_Maxwellian_electrons_m³_per_s": {"kT = 2 eV": 1.2e-15, "kT = 3 eV": 6.6e-15, "kT = 5 eV": 3.6e-14, "kT = 10 eV": 1.8e-13}, "agreement": "Its first level, at 7.06 eV, is 1% above ωB97M-V's vertical ionisation energy. Its peak is 19% above that on Hartree–Fock's levels, and its rate at kT = 3 eV is 52% above theirs."}, "in_ωB97M-V": {"dipole_moment_D": 7.29, "mean_polarisability_Å³": 20.9}, "atoms_in_ωB97X-D3(BJ)_Å": "Cr 0.000 0.000 0.000; C 1.162 -1.147 0.965; O 1.808 -1.947 1.475; C -1.375 -1.103 0.481; O -2.253 -1.774 0.815; C 0.432 -1.031 -1.470; O 0.701 -1.677 -2.387; C -1.212 0.885 -1.158; O -1.977 1.293 -1.911; C 0.344 1.124 2.852; N 0.006 1.573 1.491; C 1.103 2.383 0.938; C -1.234 2.364 1.552; H 0.395 1.982 3.548; H 1.314 0.612 2.850; H -0.423 0.420 3.203; H 2.014 1.767 0.868; H 0.828 2.737 -0.067; H 1.326 3.262 1.570; H -1.137 3.193 2.278; H -1.464 2.783 0.564; H -2.064 1.712 1.857", "notes_on_the_results": {"doubts": ["The double hybrid lies 0.79 eV outside the other functionals' range for the vertical ionisation energy. Either side may be wrong, as where one determinant describes a species badly."]}, "run_times": ["ωB97X-D3(BJ) relaxations of a neutral species, with its vibrations, and its single points in four functionals and with spin–orbit coupling, and its ions at that structure, its Hartree–Fock orbitals and its dipole in small fields, in PySCF (22 atoms): 2,276 s on 16 vCPUs (AMD EPYC).", "ωB97X-D3(BJ) single points of a neutral and its cation, with the neutral's Hartree–Fock orbitals and G0W0 levels, in PySCF (22 atoms): 305 s on 16 vCPUs (Intel Xeon)."]}